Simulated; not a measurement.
{"formula": "CsAuBr3", "space_group": "I4/mmm", "property": "relaxed structure and ground state", "method": {"name": "BLYP", "program": "dft", "in_general": "The crystal is relaxed with density functional theory in a plane-wave PAW code, using BLYP, a GGA functional, with spin. DFT starts from a learned potential's guess (PET-MAD or PET-OMat) where that lies near the starting structure, and from the starting structure too where the guess goes far. A few collinear magnetic orders are tried wherever a moment survives, and the relaxation keeps the starting symmetry unless such an order lowers it. All this is at 0 K, for perfectly ordered crystals, without zero-point energy, spin–orbit coupling, a Hubbard U or long-range dispersion forces."}, "values": {"volume_Å3_per_atom": 41.87, "density_g_per_cm3": 4.52, "formation_energy_eV_per_atom": -0.968, "band_gap_eV": 0.94, "least_direct_gap_eV": 0.94, "magnetic_order": "none"}, "structure": {"cell": {"a": 8.262, "c": 12.267}, "sites": [["Cs", "4d", 0, 0.5, 0.25], ["Au", "2a", 0, 0, 0], ["Au", "2b", 0, 0, 0.5], ["Br", "4e", 0, 0, 0.202], ["Br", "8h", 0.2826, 0.2826, 0]], "relaxed_in": "BLYP", "starting_structure": "a calculated one from the Materials Project", "before_relaxation": {"space_group": "I4/mmm", "cell": {"a": 7.81, "c": 11.461}, "sites": [["Cs", "4d", 0, 0.5, 0.25], ["Au", "2a", 0, 0, 0], ["Au", "2b", 0, 0, 0.5], ["Br", "4e", 0, 0, 0.2131], ["Br", "8h", 0.2746, 0.2746, 0]]}}, "notes_on_the_results": {"notes": ["Relaxed CsAuBr₃: space group I4/mmm, 10 atoms in the primitive cell, 41.87 Å³ per atom, 4.52 g/cm³", "Neighbours: Cs has 12 Br (4 at 4.17 and 8 at 4.25 Å) [distorted CsBr₁₂ cuboctahedron]. Au1 has 6 Br (2 at 2.48 and 4 at 3.30 Å, the nearest two 180° apart). Au2 has 4 Br at 2.54 Å [AuBr₄ square]. Br1 has 1 Au at 2.48 Å and 4 Cs at 4.17 Å. Br2 has 2 Au at 2.54 and 3.30 Å (180° apart) and 4 Cs at 4.25 Å.", "Formation energy: −0.968 eV per atom, from bcc Cs (space group Im-3m), fcc Au (space group Fm-3m) and solid Br₂ (space group Cmce).", "Magnetism: no moments survive from a start with parallel spins.", "Band gap (BLYP): 0.94 eV, direct, at a point near k = (0.47, 0, 0). Here k is in the reciprocal axes of the conventional cell."]}, "run_times": {"this_calculation": ["BLYP single point (10 atoms, 3×3×3 k-mesh, spin-polarised): 6 s on 4 vCPUs (AMD EPYC).", "BLYP relaxation, 3 runs (10 atoms): from 9 s (5×5×5 k-mesh, 2 steps) to 15 s (75 k-points, 7 steps) on 4 vCPUs (AMD EPYC), summing to 35 s.", "BLYP single point with band energies, 3 runs (10 atoms, 3×3×3 k-mesh): from 8 s (bands at 23 k-points) to 18 s (bands at 24 k-points) on 4 vCPUs (AMD EPYC), summing to 39 s.", "Together these used 5.3 vCPU-minutes."]}}